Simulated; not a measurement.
{"series": "on hydroxylated monoclinic ZrO₂(-111), with 4.5 bridging OH per nm²: first ZrL₄ binds at O–H and loses L as HL; then the grafted group loses L as HL to another O–H; and in this step H₂O replaces the grafted group's L with OH, releasing HL", "what_changes": "the ligand L", "about": "These values are gathered from the members' own records, and the series may have further members that aren't given here. A pair of members is compared in the methods that have both. The methods disagree on it if two put it in opposite orders, each by more than any stated margin, and it's otherwise too close to tell if one is within that margin. Signs are counted likewise. A percentage is null where the mean size is within the margin. Agreement between methods doesn't show that they're right.", "quantities": [{"quantity": "the adsorption energy, in eV", "methods_and_checks": ["Plane-wave PAW DFT on slabs in the DFT code, with no zero-point terms. A learned potential proposed the structures, r²SCAN+rVV10 converged them, and any other method is a single point on those. This sort of step missed our check against measurements. Against 4 measured apparent activation energies, of silanes with silica's OH and of water with Al–CH₃, with zero-point terms added, r²SCAN+rVV10 was off by 0.27 eV on average (31% of their mean size), and too low in 2. On the same structures the error was 0.26 eV (30%) in HSE06-D3(BJ), 0.28 eV (33%) in rev-vdW-DF2, 0.48 eV (56%) in RPBE. Of 5 differences over 0.3 eV between those cases, r²SCAN+rVV10 had the right sign in 3, and was off by 0.45 eV (55%) on average. One reference was measured in supercritical CO₂, and one is our slope through two measured rates. No barrier of a metal precursor, or on a nitride, was checked. As a rough test of energies, one molecule's ligand exchanges in r²SCAN+rVV10 released this share of a whole cycle's measured heat, which includes the film's condensation: 72% for Al₂O₃. RPBE has no dispersion term, so can put a state that dispersion binds, as it does a large adsorbed molecule, far too high. The methods' agreement is therefore also counted without it."], "members": [{"member": "NEtMe", "note": "Its own record lists a doubt. It counts from a metastable form of the surface, which other members may not. Its largest rise ends at a product far above its lowest. Its barrier is out of a deeper well, in which a bond has already changed.", "r²SCAN+rVV10": -1.43, "HSE06-D3(BJ)": -1.34, "rev-vdW-DF2": -1.24, "RPBE": -0.59, "ωB97M-V": -1.42}, {"member": "NMe₂", "note": "Its own record lists a doubt. It counts from a metastable form of the surface, which other members may not. In its adsorbed state a bond of the surface's own has already changed. Its path starts with one bond already parted, for which no saddle was located. Its largest rise ends at a product far above its lowest.", "r²SCAN+rVV10": -1.45, "HSE06-D3(BJ)": -1.41, "rev-vdW-DF2": -1.29, "RPBE": -0.81, "ωB97M-V": -1.41}], "agreement": {"margin": 0.03, "all methods but RPBE": {"on_each_member's_sign": {"agree": 2, "disagree": 0}, "on_each_pair's_order": {"agree": 0, "disagree": 0, "too_close_to_tell": 1}}, "all methods": {"on_each_member's_sign": {"agree": 2, "disagree": 0}, "on_each_pair's_order": {"agree": 0, "disagree": 0, "too_close_to_tell": 1}}, "HSE06-D3(BJ) against r²SCAN+rVV10": {"on_each_member's_sign": {"agree": 2, "disagree": 0}, "on_each_pair's_order": {"agree": 0, "disagree": 0, "too_close_to_tell": 1}, "mean_difference": 0.065, "mean_absolute_difference_as_percent_of_the_mean_size": 4.5, "mean_absolute_difference_in_changes_between_members_as_percent_of_their_mean_size": null}, "rev-vdW-DF2 against r²SCAN+rVV10": {"on_each_member's_sign": {"agree": 2, "disagree": 0}, "on_each_pair's_order": {"agree": 0, "disagree": 0, "too_close_to_tell": 1}, "mean_difference": 0.175, "mean_absolute_difference_as_percent_of_the_mean_size": 12.2, "mean_absolute_difference_in_changes_between_members_as_percent_of_their_mean_size": null}, "ωB97M-V against r²SCAN+rVV10": {"on_each_member's_sign": {"agree": 2, "disagree": 0}, "on_each_pair's_order": {"agree": 0, "disagree": 0, "too_close_to_tell": 1}, "mean_difference": 0.025, "mean_absolute_difference_as_percent_of_the_mean_size": 1.7, "mean_absolute_difference_in_changes_between_members_as_percent_of_their_mean_size": null}, "RPBE against r²SCAN+rVV10": {"on_each_member's_sign": {"agree": 2, "disagree": 0}, "on_each_pair's_order": {"agree": 0, "disagree": 0, "too_close_to_tell": 1}, "mean_difference": 0.74, "mean_absolute_difference_as_percent_of_the_mean_size": 51.4, "mean_absolute_difference_in_changes_between_members_as_percent_of_their_mean_size": null}}}, {"quantity": "the reaction energy, in eV", "methods_and_checks": ["Plane-wave PAW DFT on slabs in the DFT code, with no zero-point terms. A learned potential proposed the structures, r²SCAN+rVV10 converged them, and any other method is a single point on those. This sort of step missed our check against measurements. Against 4 measured apparent activation energies, of silanes with silica's OH and of water with Al–CH₃, with zero-point terms added, r²SCAN+rVV10 was off by 0.27 eV on average (31% of their mean size), and too low in 2. On the same structures the error was 0.26 eV (30%) in HSE06-D3(BJ), 0.28 eV (33%) in rev-vdW-DF2, 0.48 eV (56%) in RPBE. Of 5 differences over 0.3 eV between those cases, r²SCAN+rVV10 had the right sign in 3, and was off by 0.45 eV (55%) on average. One reference was measured in supercritical CO₂, and one is our slope through two measured rates. No barrier of a metal precursor, or on a nitride, was checked. As a rough test of energies, one molecule's ligand exchanges in r²SCAN+rVV10 released this share of a whole cycle's measured heat, which includes the film's condensation: 72% for Al₂O₃. RPBE has no dispersion term, so can put a state that dispersion binds, as it does a large adsorbed molecule, far too high. The methods' agreement is therefore also counted without it."], "members": [{"member": "NEtMe", "note": "Its own record lists a doubt. It counts from a metastable form of the surface, which other members may not. Its largest rise ends at a product far above its lowest. Its barrier is out of a deeper well, in which a bond has already changed.", "r²SCAN+rVV10": -0.62, "HSE06-D3(BJ)": -0.39, "rev-vdW-DF2": -0.6, "RPBE": -1.28, "ωB97M-V": -0.61}, {"member": "NMe₂", "note": "Its own record lists a doubt. It counts from a metastable form of the surface, which other members may not. Its largest rise ends at a product far above its lowest.", "r²SCAN+rVV10": -0.79, "HSE06-D3(BJ)": -0.66, "rev-vdW-DF2": -0.77, "RPBE": -1.21, "ωB97M-V": -0.84}], "agreement": {"margin": 0.03, "all methods but RPBE": {"on_each_member's_sign": {"agree": 2, "disagree": 0}, "on_each_pair's_order": {"agree": 1, "disagree": 0}}, "all methods": {"on_each_member's_sign": {"agree": 2, "disagree": 0}, "on_each_pair's_order": {"agree": 0, "disagree": 1}}, "HSE06-D3(BJ) against r²SCAN+rVV10": {"on_each_member's_sign": {"agree": 2, "disagree": 0}, "on_each_pair's_order": {"agree": 1, "disagree": 0}, "mean_difference": 0.18, "mean_absolute_difference_as_percent_of_the_mean_size": 25.5, "mean_absolute_difference_in_changes_between_members_as_percent_of_their_mean_size": 58.8}, "rev-vdW-DF2 against r²SCAN+rVV10": {"on_each_member's_sign": {"agree": 2, "disagree": 0}, "on_each_pair's_order": {"agree": 1, "disagree": 0}, "mean_difference": 0.02, "mean_absolute_difference_as_percent_of_the_mean_size": 2.8, "mean_absolute_difference_in_changes_between_members_as_percent_of_their_mean_size": 0.0}, "ωB97M-V against r²SCAN+rVV10": {"on_each_member's_sign": {"agree": 2, "disagree": 0}, "on_each_pair's_order": {"agree": 1, "disagree": 0}, "mean_difference": -0.02, "mean_absolute_difference_as_percent_of_the_mean_size": 4.3, "mean_absolute_difference_in_changes_between_members_as_percent_of_their_mean_size": 35.3}, "RPBE against r²SCAN+rVV10": {"on_each_member's_sign": {"agree": 2, "disagree": 0}, "on_each_pair's_order": {"agree": 0, "disagree": 1}, "mean_difference": -0.54, "mean_absolute_difference_as_percent_of_the_mean_size": 76.6, "mean_absolute_difference_in_changes_between_members_as_percent_of_their_mean_size": 141.2}}}]}